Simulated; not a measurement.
{"formula": "Sr2Ag2RuO6", "space_group": "C2/m", "property": "magnetic moments under pressure", "method": {"name": "r²SCAN, from cells of slightly less and more volume with the shape and atoms relaxed, at 0 K", "program": "dft", "known_error": "In our tests of r²SCAN on three strongly magnetic metals, the net moment's fall with pressure was within 12% of the measured one in two of them, but three times too small in YFe₂, and in 29 crystals whose d ln m/d ln V was 1 or more, another meta-GGA found no magnetic order in half, and typically differed by a factor of two in the rest."}, "notes": ["The remaining notes are on the crystal's structure and ground state.", "Without a U, r²SCAN can turn an insulating oxide or halide with moments into a metal.", "r²SCAN can give a metal moments that are too large, or that the real one lacks, and can choose the wrong order."], "caution": "Some of these results are doubtful; see the notes after them.", "structure": {"cell": {"a": 6.029, "b": 10.574, "c": 6.229, "beta": 96.87}, "sites": [["Ag", "4g", 0, 0.1362, 0], ["Sr", "4h", 0, 0.3346, 0.5], ["Ru", "2c", 0, 0, 0.5], ["O", "4i", 0.2796, 0, 0.663], ["O", "8j", 0.11, 0.1366, 0.324]], "relaxed_in": "r²SCAN", "starting_structure": "a calculated one from the Alexandria database"}, "values": {"log_moment_slope_with_log_volume": -0.5, "hydrostatic_bulk_modulus_GPa": 51.5}, "ground_state": {"method": "r²SCAN", "program": "dft", "energy_above_hull_meV_per_atom": 146, "magnetic_order": "ferromagnetic", "kind_of_order_is_decided_in_this_method": false}, "notes_on_the_results": {"notes": ["With 2% less and more volume (steps of 0.02 in ln V), and the shape and atoms relaxed, in the same magnetic order, the pressure changes by +1.00 and −1.06 GPa, which is a bulk modulus of 51.5 GPa. Each 1% of volume changes a by 0.25%, b by 0.31% and c by 0.60%, and the angles too.", "The integral of the spin density's size, which is 0.20 μB per atom, changes by +1.06% when squeezed and by −0.92% when stretched, so d ln m/d ln V is −0.50. The net moment doesn't change.", "Its elastic constants didn't settle whether the structure is mechanically stable, and these results are for it with its symmetry kept.", "The remaining notes are on the crystal's structure and ground state.", "The magnetic order is undecided, since the lowest states are too close to rank with confidence.", "The ground state leaves out spin–orbit coupling, which is strong on Ru, and can change or remove the moments, and with them the order and any gap."]}, "run_times": {"this_property": ["r²SCAN relaxation in a fixed cell, 7 runs (11 atoms, 432 k-points, spin-polarised): from 35 s (2 steps) to 2.0 min (5 steps) on 16 vCPUs, summing to 7.0 min."]}}